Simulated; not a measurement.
{"series": "Core levels of the products of the adsorption of Hacac on Si(100)", "what_changes": "how the surface is ended", "about": "These values are gathered from the members' own records, and the series may have further members that aren't given here. A pair of members is compared in the methods that have both. The methods disagree on it if two put it in opposite orders, each by more than any stated margin, and it's otherwise too close to tell if one is within that margin. Signs are counted likewise. A percentage is null where the mean size is within the margin. Agreement between methods doesn't show that they're right.", "quantities": [{"quantity": "O 1s binding energy from the clean face's vacuum level, in eV", "methods_and_checks": ["Plane-wave PAW DFT in VASP 6.6.1, as the difference of total energies with and without a core hole, corrected on a surface for the hole's periodic images. Each functional takes the same structure, which r²SCAN+rVV10 in our DFT code relaxed, mostly from a learned potential's proposal. Each element's binding energies are tied to one measured line, so the functionals' agreement on their size shows little, and it's their changes between members that test them. The runs have a frozen core, and on our test molecules r²SCAN's 2p shifts of Al, Si, P and S were on average 6 to 7% larger than all-electron PySCF's, by up to 0.6 eV, and some metals' were off by as large a share or more. A small shift whose initial- and final-state parts nearly cancel can be off by a larger one. A member with unlike atoms of an element gives the sort that its note names. Unless the quantity names an element, that atom can be of another element from one member to the next, as the one that binds comes first. Outside metals each face has its own zero, its vacuum level, so a change of binding energy between faces includes that of their potentials, and spectra wouldn't show it as it stands. Members can differ in their site and coverage, and their own records have the known errors."], "members": [{"member": "bare Si(100), with buckled dimers (p(2×2))", "note": "1s of O in C5H7O, bonded to C, and to Si of the surface; its own record has a doubt. Its energy was slow to settle, probably as electrons drifted into a level that the hole pulls down, so every functional's value may include some or all of that transfer.", "HSE06": 537.86, "PBEsol": 537.68}, {"member": "Si(100)-(2×1), with one H on each dimer atom", "note": "1s of O in C5H9O2, bonded to C, and to Si of the surface", "r²SCAN": 536.33, "HSE06": 536.28, "PBEsol": 536.41}, {"member": "Si(100)-(2×1), with one NH₂ and one H on each dimer, and every NH₂ on the same side of the row", "note": "1s of O in C5H8O2, bonded to C, and to Si of the surface", "r²SCAN": 535.9, "HSE06": 535.85, "PBEsol": 535.98}, {"member": "Si(100)-(2×1), with one OH and one H on each dimer, and every OH on the same side of the row", "note": "1s of O in C5H8O2, bonded to C, and to Si of the surface", "r²SCAN": 536.35, "HSE06": 536.31, "PBEsol": 536.43}]}, {"quantity": "shift from free Hacac's O bonded to C, in eV", "methods_and_checks": ["Plane-wave PAW DFT in VASP 6.6.1, as the difference of total energies with and without a core hole, corrected on a surface for the hole's periodic images. Each functional takes the same structure, which r²SCAN+rVV10 in our DFT code relaxed, mostly from a learned potential's proposal. Each element's binding energies are tied to one measured line, so the functionals' agreement on their size shows little, and it's their changes between members that test them. The runs have a frozen core, and on our test molecules r²SCAN's 2p shifts of Al, Si, P and S were on average 6 to 7% larger than all-electron PySCF's, by up to 0.6 eV, and some metals' were off by as large a share or more. A small shift whose initial- and final-state parts nearly cancel can be off by a larger one. A member with unlike atoms of an element gives the sort that its note names. Unless the quantity names an element, that atom can be of another element from one member to the next, as the one that binds comes first. Outside metals each face has its own zero, its vacuum level, so a change of binding energy between faces includes that of their potentials, and spectra wouldn't show it as it stands. Members can differ in their site and coverage, and their own records have the known errors."], "members": [{"member": "bare Si(100), with buckled dimers (p(2×2))", "note": "1s of O in C5H7O, bonded to C, and to Si of the surface; counted from free Hacac's O bonded to C; its own record has a doubt. Its energy was slow to settle, probably as electrons drifted into a level that the hole pulls down, so every functional's value may include some or all of that transfer.", "HSE06": 0.68, "PBEsol": 0.35}, {"member": "Si(100)-(2×1), with one H on each dimer atom", "note": "1s of O in C5H9O2, bonded to C, and to Si of the surface; counted from free Hacac's O bonded to C", "HSE06": -0.91, "PBEsol": -0.91}, {"member": "Si(100)-(2×1), with one NH₂ and one H on each dimer, and every NH₂ on the same side of the row", "note": "1s of O in C5H8O2, bonded to C, and to Si of the surface; counted from free Hacac's O bonded to C", "HSE06": -1.33, "PBEsol": -1.35}, {"member": "Si(100)-(2×1), with one OH and one H on each dimer, and every OH on the same side of the row", "note": "1s of O in C5H8O2, bonded to C, and to Si of the surface; counted from free Hacac's O bonded to C", "HSE06": -0.87, "PBEsol": -0.9}]}, {"quantity": "C 1s binding energy from the clean face's vacuum level, in eV", "methods_and_checks": ["Plane-wave PAW DFT in VASP 6.6.1, as the difference of total energies with and without a core hole, corrected on a surface for the hole's periodic images. Each functional takes the same structure, which r²SCAN+rVV10 in our DFT code relaxed, mostly from a learned potential's proposal. Each element's binding energies are tied to one measured line, so the functionals' agreement on their size shows little, and it's their changes between members that test them. The runs have a frozen core, and on our test molecules r²SCAN's 2p shifts of Al, Si, P and S were on average 6 to 7% larger than all-electron PySCF's, by up to 0.6 eV, and some metals' were off by as large a share or more. A small shift whose initial- and final-state parts nearly cancel can be off by a larger one. A member with unlike atoms of an element gives the sort that its note names. Unless the quantity names an element, that atom can be of another element from one member to the next, as the one that binds comes first. Outside metals each face has its own zero, its vacuum level, so a change of binding energy between faces includes that of their potentials, and spectra wouldn't show it as it stands. Members can differ in their site and coverage, and their own records have the known errors."], "members": [{"member": "bare Si(100), with buckled dimers (p(2×2))", "note": "1s of C in C5H7O, bonded to 2 C, and to Si of the surface; its own record has a doubt. Its energy was slow to settle, probably as electrons drifted into a level that the hole pulls down, so every functional's value may include some or all of that transfer.", "r²SCAN": 289.13, "HSE06": 289.44, "PBEsol": 289.16}, {"member": "Si(100)-(2×1), with one H on each dimer atom", "note": "1s of C in C5H9O2, bonded to H, O and 2 C", "r²SCAN": 290.96, "HSE06": 291.02, "PBEsol": 290.93}, {"member": "Si(100)-(2×1), with one NH₂ and one H on each dimer, and every NH₂ on the same side of the row", "note": "1s of C in C5H8O2, bonded to O and 2 C, and to Si of the surface", "r²SCAN": 290.25, "HSE06": 290.35, "PBEsol": 290.31}, {"member": "Si(100)-(2×1), with one OH and one H on each dimer, and every OH on the same side of the row", "note": "1s of C in C5H8O2, bonded to O and 2 C, and to Si of the surface", "r²SCAN": 290.6, "HSE06": 290.7, "PBEsol": 290.65}], "agreement": {"margin": 0.1, "all methods": {"on_each_member's_sign": {"agree": 4, "disagree": 0}, "on_each_pair's_order": {"agree": 6, "disagree": 0}}, "HSE06 against r²SCAN": {"on_each_member's_sign": {"agree": 4, "disagree": 0}, "on_each_pair's_order": {"agree": 6, "disagree": 0}, "mean_difference": 0.142, "mean_absolute_difference_as_percent_of_the_mean_size": 0.0, "mean_absolute_difference_in_changes_between_members_as_percent_of_their_mean_size": 12.8}, "PBEsol against r²SCAN": {"on_each_member's_sign": {"agree": 4, "disagree": 0}, "on_each_pair's_order": {"agree": 6, "disagree": 0}, "mean_difference": 0.0275, "mean_absolute_difference_as_percent_of_the_mean_size": 0.0, "mean_absolute_difference_in_changes_between_members_as_percent_of_their_mean_size": 5.0}}}, {"quantity": "shift from free Hacac's C bonded to O and 2 C, in eV", "methods_and_checks": ["Plane-wave PAW DFT in VASP 6.6.1, as the difference of total energies with and without a core hole, corrected on a surface for the hole's periodic images. Each functional takes the same structure, which r²SCAN+rVV10 in our DFT code relaxed, mostly from a learned potential's proposal. Each element's binding energies are tied to one measured line, so the functionals' agreement on their size shows little, and it's their changes between members that test them. The runs have a frozen core, and on our test molecules r²SCAN's 2p shifts of Al, Si, P and S were on average 6 to 7% larger than all-electron PySCF's, by up to 0.6 eV, and some metals' were off by as large a share or more. A small shift whose initial- and final-state parts nearly cancel can be off by a larger one. A member with unlike atoms of an element gives the sort that its note names. Unless the quantity names an element, that atom can be of another element from one member to the next, as the one that binds comes first. Outside metals each face has its own zero, its vacuum level, so a change of binding energy between faces includes that of their potentials, and spectra wouldn't show it as it stands. Members can differ in their site and coverage, and their own records have the known errors."], "members": [{"member": "bare Si(100), with buckled dimers (p(2×2))", "note": "1s of C in C5H7O, bonded to 2 C, and to Si of the surface; counted from free Hacac's C bonded to O and 2 C (the mean of 2 such atoms, at 292.87 eV in r²SCAN); its own record has a doubt. Its energy was slow to settle, probably as electrons drifted into a level that the hole pulls down, so every functional's value may include some or all of that transfer.", "r²SCAN": -3.74, "HSE06": -3.61, "PBEsol": -3.69}, {"member": "Si(100)-(2×1), with one H on each dimer atom", "note": "1s of C in C5H9O2, bonded to H, O and 2 C; counted from free Hacac's C bonded to O and 2 C (the one at 292.87 eV in r²SCAN, 1.25, 1.43 and 1.50 Å from its heavy neighbours)", "r²SCAN": -1.91, "HSE06": -2.06, "PBEsol": -1.91}, {"member": "Si(100)-(2×1), with one NH₂ and one H on each dimer, and every NH₂ on the same side of the row", "note": "1s of C in C5H8O2, bonded to O and 2 C, and to Si of the surface; counted from free Hacac's C bonded to O and 2 C (the one at 292.87 eV in r²SCAN, 1.25, 1.43 and 1.50 Å from its heavy neighbours)", "r²SCAN": -2.61, "HSE06": -2.72, "PBEsol": -2.54}, {"member": "Si(100)-(2×1), with one OH and one H on each dimer, and every OH on the same side of the row", "note": "1s of C in C5H8O2, bonded to O and 2 C, and to Si of the surface; counted from free Hacac's C bonded to O and 2 C (the one at 292.87 eV in r²SCAN, 1.25, 1.43 and 1.50 Å from its heavy neighbours)", "r²SCAN": -2.27, "HSE06": -2.38, "PBEsol": -2.19}], "agreement": {"margin": 0.1, "all methods": {"on_each_member's_sign": {"agree": 4, "disagree": 0}, "on_each_pair's_order": {"agree": 6, "disagree": 0}}, "HSE06 against r²SCAN": {"on_each_member's_sign": {"agree": 4, "disagree": 0}, "on_each_pair's_order": {"agree": 6, "disagree": 0}, "mean_difference": -0.06, "mean_absolute_difference_as_percent_of_the_mean_size": 4.7, "mean_absolute_difference_in_changes_between_members_as_percent_of_their_mean_size": 14.4}, "PBEsol against r²SCAN": {"on_each_member's_sign": {"agree": 4, "disagree": 0}, "on_each_pair's_order": {"agree": 6, "disagree": 0}, "mean_difference": 0.05, "mean_absolute_difference_as_percent_of_the_mean_size": 1.9, "mean_absolute_difference_in_changes_between_members_as_percent_of_their_mean_size": 4.5}}}, {"quantity": "shift from free Hacac's O bonded to H and C, in eV", "methods_and_checks": ["Plane-wave PAW DFT in VASP 6.6.1, as the difference of total energies with and without a core hole, corrected on a surface for the hole's periodic images. Each functional takes the same structure, which r²SCAN+rVV10 in our DFT code relaxed, mostly from a learned potential's proposal. Each element's binding energies are tied to one measured line, so the functionals' agreement on their size shows little, and it's their changes between members that test them. The runs have a frozen core, and on our test molecules r²SCAN's 2p shifts of Al, Si, P and S were on average 6 to 7% larger than all-electron PySCF's, by up to 0.6 eV, and some metals' were off by as large a share or more. A small shift whose initial- and final-state parts nearly cancel can be off by a larger one. A member with unlike atoms of an element gives the sort that its note names. Unless the quantity names an element, that atom can be of another element from one member to the next, as the one that binds comes first. Outside metals each face has its own zero, its vacuum level, so a change of binding energy between faces includes that of their potentials, and spectra wouldn't show it as it stands. Members can differ in their site and coverage, and their own records have the known errors."], "members": [{"member": "bare Si(100), with buckled dimers (p(2×2))", "note": "1s of O in OH, bonded to H, and to Si of the surface; counted from free Hacac's O bonded to H and C", "r²SCAN": -1.6, "HSE06": -1.63, "PBEsol": -1.72}, {"member": "Si(100)-(2×1), with one H on each dimer atom", "note": "1s of O in C5H9O2, bonded to H and C; counted from free Hacac's O bonded to H and C", "r²SCAN": -1.33, "HSE06": -1.36, "PBEsol": -1.39}, {"member": "Si(100)-(2×1), with one NH₂ and one H on each dimer, and every NH₂ on the same side of the row", "note": "1s of O in C5H8O2, bonded to H and C; counted from free Hacac's O bonded to H and C", "r²SCAN": -1.5, "HSE06": -1.5, "PBEsol": -1.54}, {"member": "Si(100)-(2×1), with one OH and one H on each dimer, and every OH on the same side of the row", "note": "1s of O in C5H8O2, bonded to H and C; counted from free Hacac's O bonded to H and C", "r²SCAN": -1.07, "HSE06": -1.07, "PBEsol": -1.1}], "agreement": {"margin": 0.1, "all methods": {"on_each_member's_sign": {"agree": 4, "disagree": 0}, "on_each_pair's_order": {"agree": 5, "disagree": 0, "too_close_to_tell": 1}}, "HSE06 against r²SCAN": {"on_each_member's_sign": {"agree": 4, "disagree": 0}, "on_each_pair's_order": {"agree": 5, "disagree": 0, "too_close_to_tell": 1}, "mean_difference": -0.015, "mean_absolute_difference_as_percent_of_the_mean_size": 1.1, "mean_absolute_difference_in_changes_between_members_as_percent_of_their_mean_size": 6.8}, "PBEsol against r²SCAN": {"on_each_member's_sign": {"agree": 4, "disagree": 0}, "on_each_pair's_order": {"agree": 5, "disagree": 0, "too_close_to_tell": 1}, "mean_difference": -0.0625, "mean_absolute_difference_as_percent_of_the_mean_size": 4.5, "mean_absolute_difference_in_changes_between_members_as_percent_of_their_mean_size": 16.5}}}, {"quantity": "shift from free Hacac's C bonded to 3 H and C, in eV", "methods_and_checks": ["Plane-wave PAW DFT in VASP 6.6.1, as the difference of total energies with and without a core hole, corrected on a surface for the hole's periodic images. Each functional takes the same structure, which r²SCAN+rVV10 in our DFT code relaxed, mostly from a learned potential's proposal. Each element's binding energies are tied to one measured line, so the functionals' agreement on their size shows little, and it's their changes between members that test them. The runs have a frozen core, and on our test molecules r²SCAN's 2p shifts of Al, Si, P and S were on average 6 to 7% larger than all-electron PySCF's, by up to 0.6 eV, and some metals' were off by as large a share or more. A small shift whose initial- and final-state parts nearly cancel can be off by a larger one. A member with unlike atoms of an element gives the sort that its note names. Unless the quantity names an element, that atom can be of another element from one member to the next, as the one that binds comes first. Outside metals each face has its own zero, its vacuum level, so a change of binding energy between faces includes that of their potentials, and spectra wouldn't show it as it stands. Members can differ in their site and coverage, and their own records have the known errors."], "members": [{"member": "bare Si(100), with buckled dimers (p(2×2))", "note": "1s of C in C5H7O, bonded to 3 H and C; counted from free Hacac's C bonded to 3 H and C (the mean of 2 such atoms, at 291.05 eV in r²SCAN, which lie from 290.88 to 291.21); its own record has a doubt. Its energy was slow to settle, probably as electrons drifted into a level that the hole pulls down, so every functional's value may include some or all of that transfer.", "HSE06": -0.79, "PBEsol": -1.04}, {"member": "Si(100)-(2×1), with one H on each dimer atom", "note": "1s of C in C5H9O2, bonded to 3 H and C; counted from free Hacac's C bonded to 3 H and C (the one at 290.88 eV in r²SCAN, 1.50 Å from its heavy neighbour). Of its like atoms that share a line, only the one with the hole gives the shift. They differ in the gas, so a step to another member can include a change of atom.", "r²SCAN": -1.66, "HSE06": -1.72, "PBEsol": -1.67}, {"member": "Si(100)-(2×1), with one NH₂ and one H on each dimer, and every NH₂ on the same side of the row", "note": "1s of C in C5H8O2, bonded to 3 H and C; counted from free Hacac's C bonded to 3 H and C (the one at 291.21 eV in r²SCAN, 1.49 Å from its heavy neighbour). Of its like atoms that share a line, only the one with the hole gives the shift. They differ in the gas, so a step to another member can include a change of atom.", "r²SCAN": -1.79, "HSE06": -1.81, "PBEsol": -1.82}, {"member": "Si(100)-(2×1), with one OH and one H on each dimer, and every OH on the same side of the row", "note": "1s of C in C5H8O2, bonded to 3 H and C; counted from free Hacac's C bonded to 3 H and C (the one at 290.88 eV in r²SCAN, 1.50 Å from its heavy neighbour). Of its like atoms that share a line, only the one with the hole gives the shift. They differ in the gas, so a step to another member can include a change of atom.", "r²SCAN": -1.86, "HSE06": -1.9, "PBEsol": -1.88}]}, {"quantity": "shift from free Hacac's C bonded to H and 2 C, in eV", "methods_and_checks": ["Plane-wave PAW DFT in VASP 6.6.1, as the difference of total energies with and without a core hole, corrected on a surface for the hole's periodic images. Each functional takes the same structure, which r²SCAN+rVV10 in our DFT code relaxed, mostly from a learned potential's proposal. Each element's binding energies are tied to one measured line, so the functionals' agreement on their size shows little, and it's their changes between members that test them. The runs have a frozen core, and on our test molecules r²SCAN's 2p shifts of Al, Si, P and S were on average 6 to 7% larger than all-electron PySCF's, by up to 0.6 eV, and some metals' were off by as large a share or more. A small shift whose initial- and final-state parts nearly cancel can be off by a larger one. A member with unlike atoms of an element gives the sort that its note names. Unless the quantity names an element, that atom can be of another element from one member to the next, as the one that binds comes first. Outside metals each face has its own zero, its vacuum level, so a change of binding energy between faces includes that of their potentials, and spectra wouldn't show it as it stands. Members can differ in their site and coverage, and their own records have the known errors."], "members": [{"member": "bare Si(100), with buckled dimers (p(2×2))", "note": "1s of C in C5H7O, bonded to H and 2 C; counted from free Hacac's C bonded to H and 2 C; its own record has a doubt. Its energy was slow to settle, probably as electrons drifted into a level that the hole pulls down, so every functional's value may include some or all of that transfer.", "HSE06": -0.3, "PBEsol": -0.7}, {"member": "Si(100)-(2×1), with one H on each dimer atom", "note": "1s of C in C5H9O2, bonded to H and 2 C; counted from free Hacac's C bonded to H and 2 C", "r²SCAN": -1.81, "HSE06": -1.8, "PBEsol": -1.83}, {"member": "Si(100)-(2×1), with one NH₂ and one H on each dimer, and every NH₂ on the same side of the row", "note": "1s of C in C5H8O2, bonded to H and 2 C; counted from free Hacac's C bonded to H and 2 C", "r²SCAN": -1.94, "HSE06": -1.9, "PBEsol": -1.96}, {"member": "Si(100)-(2×1), with one OH and one H on each dimer, and every OH on the same side of the row", "note": "1s of C in C5H8O2, bonded to H and 2 C; counted from free Hacac's C bonded to H and 2 C", "r²SCAN": -1.54, "HSE06": -1.5, "PBEsol": -1.56}]}, {"quantity": "shift from the substrate's own line, of a surface atom that the species has changed, in eV", "methods_and_checks": ["Plane-wave PAW DFT in VASP 6.6.1, as the difference of total energies with and without a core hole, corrected on a surface for the hole's periodic images. Each functional takes the same structure, which r²SCAN+rVV10 in our DFT code relaxed, mostly from a learned potential's proposal. Each element's binding energies are tied to one measured line, so the functionals' agreement on their size shows little, and it's their changes between members that test them. The runs have a frozen core, and on our test molecules r²SCAN's 2p shifts of Al, Si, P and S were on average 6 to 7% larger than all-electron PySCF's, by up to 0.6 eV, and some metals' were off by as large a share or more. A small shift whose initial- and final-state parts nearly cancel can be off by a larger one. A member with unlike atoms of an element gives the sort that its note names. Unless the quantity names an element, that atom can be of another element from one member to the next, as the one that binds comes first. Outside metals each face has its own zero, its vacuum level, so a change of binding energy between faces includes that of their potentials, and spectra wouldn't show it as it stands. Members can differ in their site and coverage, and their own records have the known errors."], "members": [{"member": "bare Si(100), with buckled dimers (p(2×2))", "note": "2p3/2 of surface Si bonded to 3 Si, and to O of the species", "r²SCAN": 0.82, "HSE06": 0.84, "PBEsol": 0.73}, {"member": "Si(100)-(2×1), with one H on each dimer atom", "note": "2p3/2 of surface Si bonded to 3 Si, and to O of the species", "r²SCAN": 0.89, "HSE06": 0.9, "PBEsol": 0.8}, {"member": "Si(100)-(2×1), with one NH₂ and one H on each dimer, and every NH₂ on the same side of the row", "note": "2p3/2 of surface Si bonded to N and 2 Si, and to O of the species", "r²SCAN": 1.5, "HSE06": 1.47, "PBEsol": 1.33}, {"member": "Si(100)-(2×1), with one OH and one H on each dimer, and every OH on the same side of the row", "note": "2p3/2 of surface Si bonded to O and 2 Si, and to O of the species", "r²SCAN": 1.81, "HSE06": 1.79, "PBEsol": 1.62}], "agreement": {"margin": 0.1, "all methods": {"on_each_member's_sign": {"agree": 4, "disagree": 0}, "on_each_pair's_order": {"agree": 5, "disagree": 0, "too_close_to_tell": 1}}, "HSE06 against r²SCAN": {"on_each_member's_sign": {"agree": 4, "disagree": 0}, "on_each_pair's_order": {"agree": 5, "disagree": 0, "too_close_to_tell": 1}, "mean_difference": -0.005, "mean_absolute_difference_as_percent_of_the_mean_size": 1.6, "mean_absolute_difference_in_changes_between_members_as_percent_of_their_mean_size": 5.0}, "PBEsol against r²SCAN": {"on_each_member's_sign": {"agree": 4, "disagree": 0}, "on_each_pair's_order": {"agree": 5, "disagree": 0, "too_close_to_tell": 1}, "mean_difference": -0.135, "mean_absolute_difference_as_percent_of_the_mean_size": 10.8, "mean_absolute_difference_in_changes_between_members_as_percent_of_their_mean_size": 10.6}}}]}